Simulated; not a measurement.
{"formula": "LaOI", "space_group": "P4/nmm", "property": "surface energy and band edges", "of": {"face": "(0 0 1)", "termination": "I, with La at 1.87 Å beneath it as cut"}, "method": {"name": "r²SCAN+rVV10 on a slab, with HSE06 for the band edges that are marked so", "program": "dft", "known_error": "In our tests on ten faces, ionisation energies were on average 0.4 eV off in HSE06 and 0.8 in r²SCAN, and up to 1.1 and 1.7 too low (MgO), and seven faces' affinities 0.3 and 0.4 eV off on average, and up to 0.9 and 1.2; the surface energy is untested."}, "notes": ["Layers, chains or molecules can stay where the learned potential left them, with forces under the limit, so the outer atoms' moves are unsure.", "The cut breaks no bond between nearest neighbours.", "The slab is bare and stoichiometric. A learned potential (PET-OMat) chose its cut and starting positions, from which r²SCAN+rVV10 relaxed it, with its middle held. A reconstruction may have been missed.", "The remaining notes are on the crystal's structure and ground state.", "The gap in r²SCAN+rVV10 is typically 20 to 30% too narrow, by our tests.", "With spin–orbit coupling a gap in r²SCAN+rVV10 is usually too narrow, so it needn't be nearer the real one than the gap without."], "values": {"surface_energy_J_per_m2": 0.14, "cleavage_energy_meV_per_A2": 16.9, "ionisation_energy_eV": 6.78, "electron_affinity_eV": 3.04, "ionisation_energy_hse06_eV": 7.14, "electron_affinity_hse06_eV": 2.55, "gap_at_face_eV": 3.73, "tensile_surface_stress_averaged_over_directions_N_per_m": 0.1, "outer_atoms_move_out_from_slab_middle_A": {"I": 0.02}}, "structure": {"origin_choice": 2, "cell": {"a": 4.153, "c": 9.135}, "sites": [["La", "2c", 0.25, 0.25, 0.1297], ["O", "2a", 0.75, 0.25, 0], ["I", "2c", 0.25, 0.25, 0.666]], "relaxed_in": "r²SCAN+rVV10", "starting_structure": "a measured one from the Crystallography Open Database", "slab": {"atoms": 18, "thickness_A": 27.4, "surface_cell": {"a": 4.15, "b": 4.15, "gamma": 90.0}}}, "ground_state": {"method": "r²SCAN+rVV10", "program": "dft", "energy_above_hull_meV_per_atom": 0, "magnetic_order": "none"}, "notes_on_the_results": {"notes": ["The values leave out spin–orbit coupling, which takes the crystal's gap from 3.73 to 3.42 eV, and can move both band edges."]}, "run_times": {"this_property": ["The learned potential PET-OMat, first guess at the structure, which DFT may not use (6 atoms): 11 s on 4 vCPUs (AMD EPYC).", "The learned potential PET-OMat, screening and relaxations of candidate slabs (at most 128 atoms, 12 faces): 3.9 min on 16 vCPUs (AMD EPYC).", "r²SCAN+rVV10 relaxation in a fixed cell (12 atoms, 16 k-points, cell with vacuum, 4 steps): 16 s on 4 vCPUs (AMD EPYC).", "r²SCAN+rVV10 relaxation in a fixed cell (18 atoms, 16 k-points, cell with vacuum, 2 steps): 11 s on 16 vCPUs (AMD EPYC).", "r²SCAN+rVV10 single point, 4 runs: from 6 s (6 atoms, 75 k-points) to 17 s (18 atoms, 25 k-points, cell with vacuum) on 4 vCPUs (AMD EPYC), summing to 41 s.", "r²SCAN+rVV10 single point with band energies (18 atoms, 25 k-points, bands at 23 k-points, cell with vacuum): 12 s on 16 vCPUs (AMD EPYC).", "r²SCAN+rVV10 single point with band energies, 2 runs (6 atoms, bands at 1 k-point): 4 s (75 k-points) and 5 s (36 k-points) on 4 vCPUs (AMD EPYC).", "HSE06 single point with band energies (6 atoms, 36 k-points, bands at 1 k-point): 12 s on 16 vCPUs (AMD EPYC).", "HSE06 single point (12 atoms, 9 k-points, cell with vacuum): 10 s on 16 vCPUs (AMD EPYC).", "Together these used 80 vCPU-minutes."]}}